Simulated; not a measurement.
{"formula": "TaRuRhGa", "space_group": "I-4m2", "property": "Mössbauer parameters", "of": {"nucleus": "99Ru"}, "method": {"name": "r²SCAN", "program": "dft", "known_error": "In our tests its isomer shifts missed 11 measured ones by 0.06 mm/s on average, of a range of 1.9."}, "notes": ["The parameters are for atoms at rest. Velocities are for the γ ray of 89.4 keV. The coupling is eQVzz, for the excited level's tabulated quadrupole moment Q of +231 mb (Stone, IAEA, INDC(NDS)-0833, 2021).", "The isomer shift is against Ru metal, from the density at the nucleus by a straight line that is fitted to the measured shifts of 11 sites. Four of those are complex ions, which we calculated in salts of our own choice. We haven't compared this nucleus's calculated couplings with measured ones.", "Spin–orbit coupling is left out, which can move the gradients at and beside Ta. In our tests it moved some heavy elements' by next to nothing, and Bi's in Bi₂Se₃ by over half."], "values": {"sites": {"Ru": {"isomer_shift_mm_per_s": -0.3, "quadrupole_coupling_mm_per_s": 0.2, "Vzz_1e21_V_per_m2": 2.64, "asymmetry": 0, "Vzz_axis": "along c"}}}, "structure": {"cell": {"a": 4.151, "c": 6.814}, "sites": [["Ta", "2a", 0, 0, 0], ["Ru", "2c", 0, 0.5, 0.25], ["Rh", "2d", 0, 0.5, 0.75], ["Ga", "2b", 0, 0, 0.5]], "relaxed_in": "r²SCAN", "starting_structure": "a calculated one from the Alexandria database"}, "ground_state": {"method": "r²SCAN", "program": "dft", "energy_above_hull_meV_per_atom": 55, "magnetic_order": "none"}, "notes_on_the_results": {"notes": ["By Löwdin's projections, Ru's d orbitals hold 7.45 electrons, and dxy + dx²−y² − (dxz + dyz)/2 − dz² is −0.07, with z along the axis of Vzz. These counts move charge from anions to cations, so they compare only between sites with like neighbours, and to about 0.03 electron. A positive imbalance makes Vzz more positive, but uneven p orbitals, which aren't counted, often outweigh it."]}, "run_times": {"this_property": ["r²SCAN single point with electric field gradients (4 atoms, 18,000 k-points): 28 s on 16 vCPUs (AMD EPYC).", "r²SCAN single point with electric field gradients (4 atoms, 6,400 k-points): 38 s on 4 vCPUs (AMD EPYC).", "r²SCAN single point (4 atoms, 3,888 k-points): 32 s on 4 vCPUs (AMD EPYC).", "Together these used 12 vCPU-minutes."]}}